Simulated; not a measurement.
{"formula": "Y2Ir6B", "space_group": "Fm-3m", "property": "plasma frequency and Fermi velocity", "method": {"name": "r²SCAN", "program": "The DFT code and BoltzTraP2 26.3.1", "known_error": "In our tests on 28 metals, its plasma frequencies missed the measured ones by 13% in the median and were mostly too high, most of all in the magnets Fe and FeSn, at 1.7 and 2.6 times the measured."}, "notes": ["BoltzTraP2 interpolated the bands from 72 irreducible k-points. The sums over the Fermi surface are at 300 K, without spin–orbit coupling. The plasma frequency is Drude's, unscreened. All electrons are taken to have one mean free path λ, which isn't calculated. Correlations that make electrons heavier are left out."], "values": {"plasma_frequency_eV": 5.56, "rms_fermi_velocity_1e5_m_per_s": 6.79, "resistivity_times_mean_free_path_1e-16_ohm_m2": 11.0}, "structure": {"cell": {"a": 8.203}, "sites": [["Y", "8c", 0.25, 0.25, 0.25], ["Ir", "24e", 0.2586, 0, 0], ["B", "4a", 0, 0, 0]], "relaxed_in": "r²SCAN", "starting_structure": "a calculated one from the Open Quantum Materials Database"}, "ground_state": {"method": "r²SCAN", "program": "dft", "energy_above_hull_meV_per_atom": 0, "magnetic_order": "none"}, "notes_on_the_results": {"notes": ["On their own k-mesh, these sums have 0.39 states per eV and atom at the Fermi level."]}, "run_times": {"this_property": ["r²SCAN single point with band energies, 2 runs (9 atoms, 7×7×7 k-mesh): 10 s (bands at 29 k-points) and 12 s (bands at 72 k-points) on 4 vCPUs (AMD EPYC).", "r²SCAN single point with band energies (9 atoms, 7×7×7 k-mesh, bands at 320 k-points): 11 s on 16 vCPUs (AMD EPYC).", "BoltzTraP2, band interpolation and Boltzmann transport, 2 runs (9 atoms, 9 bands): 10 s (29 irreducible k-points) and 11 s (72 irreducible k-points) on 4 vCPUs (Intel Xeon).", "Together these used 5.8 vCPU-minutes."]}}